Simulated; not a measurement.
{"formula": "V6O13", "space_group": "C2/m", "property": "the elastic constants, and the bulk, shear and Young's moduli", "method": {"name": "small strains, starting from the crystal as relaxed in PBE+D3", "program": "our DFT code", "run_in": "PBE+D3", "as_run": ["Our DFT code strained the relaxed crystal, in PBE+D3."], "in_general": "The cell is strained slightly along each independent direction, its atoms are relaxed, and the elastic constants are read from the stresses, in the ground state's own method and magnetic order. The moduli are Hill's means for a dense polycrystal at 0 K. They say how a perfect crystal gives at first, and nothing of when it yields or breaks. Our DFT code, VASP or ABINIT gives the forces and stresses, and our own scripts fit the constants to them. Outside our DFT code they also relax the atoms, and they correct VASP's stress for its cutoff.", "caveats": ["The ground state's runs didn't search the filling of the open d or f shell, so a state of lower energy, perhaps with a gap, may have been missed."]}, "notes": ["Our DFT code strained the relaxed crystal, in PBE+D3."], "values": {"bulk_modulus_in_GPa": 173, "shear_modulus_in_GPa": 67, "Young's_modulus_in_GPa": 178}, "structure": {"cell": {"a": 11.873, "b": 3.669, "c": 10.156, "beta": 100.73}, "sites": [["V", "4i", 0.0885, 0, 0.6376], ["V", "4i", 0.1468, 0, -0.003], ["V", "4i", 0.2092, 0, 0.3615], ["O", "2a", 0, 0, 0], ["O", "4i", 0.0641, 0, 0.4076], ["O", "4i", 0.1133, 0, 0.8044], ["O", "4i", 0.1759, 0, 0.1972], ["O", "4i", 0.254, 0, 0.596], ["O", "4i", 0.3207, 0, 0.9991], ["O", "4i", 0.3793, 0, 0.3854]], "relaxed_in": "PBE+D3", "starting_structure": "a measured one from the Crystallography Open Database"}, "notes_on_the_results": {"notes": ["Elastic constants in GPa (atoms relaxed under strains of about 2%, x along a and y in the plane of a and b): C₁₁ = 285, C₁₂ = 164, C₁₃ = 95.1, C₂₂ = 347, C₂₃ = 101, C₃₃ = 244, C₄₄ = 59.9, C₅₅ = 62.2, C₆₆ = 51.2, C₁₅ = 0.1, C₂₅ = −0.7, C₃₅ = 4.5, C₄₆ = −1.9.", "A polycrystal, by Hill's mean: bulk modulus 173 GPa, shear modulus 67.1 GPa, Young's modulus 178 GPa, Poisson's ratio 0.33."]}, "run_times": {"this_calculation": ["Our DFT code, PBE+D3 relaxation in a fixed cell for the elastic constants, 9 runs (19 atoms, 980 k-points, spin-polarised): from 4.4 min (6 steps) to 24 min (7 steps) on 16 vCPUs, summing to 95 min."]}}